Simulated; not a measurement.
{"material": "amorphous SiO₂/largely crystalline HfO₂ with an oxide layer of 50% Gd and 50% La", "family": "dipole layers between amorphous silica and largely crystalline hafnia", "design": {"dopant": "La", "codopant": "Gd", "share": 50}, "added_cations_1e14_per_cm2": {"Gd": 3.63, "La": 3.63}, "method": "Learned potentials made this structure. NEP89 quenched the two films, and PET-MAD relaxed them, and then, with every mass set to 25 u, melted the middle of the stack at 5000 K, held it at 3200 K for 4.5 ps, cooled it to 1400 K in 9 ps and then to 100 K, and relaxed it. r²SCAN in VASP at 420 eV (PAW, Γ point, dipole correction) then relaxed it for up to 12 steps, towards 0.12 eV/Å. Atoms tagged 0 stayed where the potentials put them, and those tagged 2 moved as one body. A threshold shift is the vacuum step of a blank, which is the same stack with a layer of HfO₂, less this stack's. The learned potential is poor for open 4f shells, so it melted Y in place of Gd, and only the DFT relaxation tells the two apart. There Gd is trivalent, with its 4f electrons held in the core, so their levels are left out of the gap. Our DFT code has no PAW file of Eu, Gd or Yb with 4f in the core, so VASP calculated these cells. The undoped ones are our DFT code's.", "check_against_measurements": "This method missed its check: for six elements, differences between mean shifts were 0.32 V off, where 0.25 was allowed and predicting no change gives 0.44. That supports a large change's direction, and not its size. The other quantities are unchecked. Measured with Gd alone, in other stacks: about −0.35 V from a cap of unknown dose, though +0.11 V without the gate's silicon overlayer (Caraveo-Frescas et al., Applied Physics Letters, 2012).", "limits": "There is no silicon channel, gate metal or fixed charge, and the layer was put at the interface by hand. The potentials have no explicit long-range electrostatics. PET-MAD's energies favour large dipoles more than r²SCAN's do, so it probably exaggerates differences between layers. The slab's free faces can set its gap. The melt's height is fixed by an assumed volume for each oxide, which the added thickness mostly repeats.", "note": "This is one small glass. Its step scatters from glass to glass by 0.6 to 1.2 V, depending on the layer, so only the mean of many is a prediction. A state's shares are of its weight inside VASP's PAW spheres, and another division would give other shares.", "zero_of_the_shifts": "The blank only adds HfO₂ to HfO₂, which should shift nothing, yet its vacuum step lies 0.26 ± 0.05 V from that of the stack with no layer, for an unknown cause. So the zero of these shifts is unsure by about that much, and those from the blank were mostly more negative than the measured ones.", "threshold_shift_of_all_cells_V": {"mean": -0.617, "standard_error": 0.077, "cells": 128, "mean_from_the_stack_with_no_layer": -0.352}, "r2SCAN": {"vacuum_step_hafnia_less_silica_eV": 0.257, "slab_gap_eV": 3.942, "highest_filled_state_shares": {"O": 0.95, "Si": 0.0, "Hf": 0.05, "La": 0.0, "Gd": 0.0}, "lowest_empty_state_shares": {"O": 0.47, "Si": 0.37, "Hf": 0.04, "La": 0.08, "Gd": 0.04}, "threshold_shift_V": -1.806, "largest_force_left_eV_per_angstrom": 0.217, "dopants": {"Gd": {"effective_coordination_number": 5.33, "oxygen_bond_angstrom": 2.293, "share_of_its_oxygens_on_Si": 0.25, "share_of_its_oxygens_on_Hf": 0.71}, "La": {"effective_coordination_number": 4.07, "oxygen_bond_angstrom": 2.345, "share_of_its_oxygens_on_Si": 0.19, "share_of_its_oxygens_on_Hf": 0.75}}, "Si_O_Si_bridges": 45, "oxygens_on_one_Si": 6, "O_O_bonds": 0}, "structure_from_the_learned_potentials": {"cell_angstrom": [10.5, 10.5, 30.0], "elements": "O O Si O O O O O O O Si O O O Si Si O O Si Si O O Si Si O O Si O Si Si O Si Si Si Si Si O Si Si O Si O Si O O O O O Si O O O O O O Si O O O O O O O Si O O Si O O O O O Hf O O Hf O O O O O Hf Hf Hf O Hf O O O O Hf O O O Hf O O Hf Hf O O O O O O O Hf O O O Hf Hf Hf O O O O O O O O Hf O O O Hf Hf Hf O Hf O Hf O O Hf O O O O Hf Hf Hf O O La O Gd O O La Gd O Gd O O O La O O La Gd O O O", "tags": "01011101001011010000100101111100011100000000010100001111011111011111100021121221221111222221221111221121121221112112212122112112122221121122122111111111111111111111", "positions_angstrom": [[8.918, 8.432, 8.588], [6.974, 3.099, 15.003], [9.775, 1.052, 7.354], [7.289, 9.736, 10.212], [9.482, 9.092, 11.17], [5.43, 0.513, 11.329], [4.837, 8.443, 8.186], [9.343, 6.576, 12.658], [6.283, 1.078, 8.802], [0.777, 1.049, 6.767], [8.033, 6.095, 11.802], [5.702, 6.305, 5.758], [0.904, 0.242, 11.109], [4.806, 8.408, 12.02], [7.134, 6.383, 6.63], [3.295, 0.665, 14.153], [3.78, 4.45, 5.503], [2.109, 9.531, 5.642], [1.842, 8.138, 6.484], [5.511, 2.351, 8.156], [8.974, 3.521, 17.487], [2.535, 3.349, 7.456], [4.111, 5.93, 6.154], [8.634, 3.284, 10.6], [6.579, 3.515, 7.934], [1.176, 7.985, 11.79], [0.412, 1.453, 10.173], [6.457, 6.18, 12.373], [0.376, 9.431, 11.883], [8.42, 8.592, 10.093], [4.159, 5.885, 7.777], [8.142, 3.76, 7.656], [2.794, 3.078, 9.026], [2.182, 3.334, 14.461], [2.573, 4.809, 11.718], [0.48, 6.687, 12.604], [8.94, 2.442, 7.055], [2.239, 0.499, 6.34], [9.228, 8.556, 6.998], [8.087, 7.658, 6.228], [5.133, 6.892, 8.621], [8.111, 5.044, 6.63], [3.501, 2.99, 6.192], [4.367, 2.756, 9.225], [4.866, 2.257, 6.682], [10.104, 2.647, 10.937], [2.849, 6.98, 5.835], [5.028, 6.612, 10.17], [3.508, 9.333, 8.516], [3.264, 0.193, 7.622], [6.653, 6.576, 8.172], [2.259, 8.384, 8.052], [7.934, 7.11, 10.555], [3.709, 5.976, 12.182], [2.785, 3.786, 12.964], [4.281, 9.892, 11.5], [0.204, 7.961, 6.54], [2.681, 4.267, 10.197], [7.586, 2.03, 10.771], [7.335, 5.877, 15.358], [3.241, 10.252, 12.705], [4.679, 1.434, 14.144], [8.663, 4.085, 9.166], [6.7, 0.732, 10.322], [3.512, 9.687, 10.09], [1.082, 5.424, 11.799], [5.061, 6.816, 11.753], [1.782, 1.959, 9.52], [0.804, 4.008, 14.88], [9.102, 10.183, 6.745], [2.8, 1.732, 5.41], [9.939, 0.973, 8.974], [10.3, 8.012, 24.164], [4.178, 2.637, 19.425], [7.662, 8.857, 14.315], [6.8, 2.764, 24.166], [1.492, 5.396, 20.935], [1.553, 4.057, 24.538], [3.3, 1.289, 22.777], [4.916, 7.071, 14.44], [10.299, 9.264, 22.58], [3.3, 2.763, 24.164], [2.786, 3.887, 20.383], [10.397, 9.644, 20.493], [10.166, 8.869, 16.297], [8.739, 9.474, 17.756], [8.55, 1.618, 24.59], [3.3, 6.54, 22.778], [6.801, 6.539, 22.778], [8.549, 9.307, 24.538], [8.551, 5.427, 23.066], [5.057, 0.012, 20.886], [10.301, 6.541, 22.774], [1.549, 1.616, 24.588], [4.18, 3.41, 17.474], [4.887, 5.064, 20.874], [3.907, 10.295, 18.62], [3.297, 9.206, 20.306], [3.3, 8.013, 24.165], [5.05, 1.617, 24.59], [1.106, 8.015, 20.331], [7.007, 10.161, 18.757], [10.3, 1.29, 22.778], [5.577, 4.651, 17.179], [6.673, 5.981, 19.245], [5.051, 6.867, 24.59], [3.899, 8.964, 17.05], [6.799, 9.262, 22.582], [10.299, 4.014, 22.584], [4.913, 7.861, 20.449], [5.57, 1.095, 19.184], [6.513, 7.779, 15.558], [6.802, 8.012, 24.165], [10.126, 5.962, 18.354], [2.674, 7.639, 16.087], [5.046, 4.058, 24.539], [8.547, 4.059, 24.54], [8.642, 5.247, 20.909], [6.8, 1.29, 22.778], [10.127, 0.12, 18.746], [8.553, 6.866, 24.59], [5.05, 0.176, 23.065], [8.435, 0.399, 16.401], [1.701, 10.488, 20.928], [3.3, 4.013, 22.58], [10.354, 6.444, 20.217], [6.776, 4.42, 20.528], [1.549, 0.177, 23.063], [9.034, 8.157, 19.806], [5.05, 5.427, 23.066], [5.05, 9.307, 24.538], [8.549, 0.178, 23.065], [6.8, 4.012, 22.582], [5.209, 7.403, 17.313], [4.621, 6.46, 18.989], [1.548, 9.308, 24.536], [3.225, 4.928, 18.64], [6.994, 2.644, 19.722], [3.3, 9.262, 22.581], [10.3, 2.763, 24.166], [9.261, 9.879, 14.696], [1.549, 5.427, 23.066], [1.549, 6.867, 24.59], [1.268, 2.886, 19.762], [5.525, 4.674, 14.572], [8.622, 0.053, 21.024], [7.83, 5.488, 17.463], [3.086, 9.968, 15.225], [8.666, 1.105, 13.98], [9.635, 2.383, 19.38], [6.42, 0.992, 15.352], [8.244, 4.486, 11.631], [6.934, 8.784, 20.472], [5.572, 9.558, 16.047], [3.34, 3.673, 15.595], [1.108, 6.817, 14.068], [0.713, 6.784, 16.459], [3.104, 7.891, 18.711], [0.323, 9.666, 13.454], [9.205, 2.907, 15.246], [3.002, 8.045, 14.01], [2.039, 1.702, 14.298], [5.351, 1.767, 17.227], [7.883, 7.752, 17.149]]}, "structure_after_r2SCAN": {"cell_angstrom": [10.5, 10.5, 30.0], "elements": "O O Si O O O O O O O Si O O O Si Si O O Si Si O O Si Si O O Si O Si Si O Si Si Si Si Si O Si Si O Si O Si O O O O O Si O O O O O O Si O O O O O O O Si O O Si O O O O O Hf O O Hf O O O O O Hf Hf Hf O Hf O O O O Hf O O O Hf O O Hf Hf O O O O O O O Hf O O O Hf Hf Hf O O O O O O O O Hf O O O Hf Hf Hf O Hf O Hf O O Hf O O O O Hf Hf Hf O O La O Gd O O La Gd O Gd O O O La O O La Gd O O O", "tags": "01011101001011010000100101111100011100000000010100001111011111011111100021121221221111222221221111221121121221112112212122112112122221121122122111111111111111111111", "positions_angstrom": [[8.918, 8.432, 8.588], [6.895, 3.054, 14.92], [9.775, 1.052, 7.354], [7.198, 9.702, 10.169], [9.364, 9.135, 11.174], [5.401, 0.561, 11.329], [4.837, 8.443, 8.186], [9.215, 6.599, 12.629], [6.283, 1.078, 8.802], [0.777, 1.049, 6.767], [7.92, 6.085, 11.772], [5.702, 6.305, 5.758], [0.821, 0.25, 11.151], [4.745, 8.49, 12.002], [7.134, 6.383, 6.63], [3.077, 0.775, 14.097], [3.78, 4.45, 5.503], [2.109, 9.531, 5.642], [1.842, 8.138, 6.484], [5.511, 2.351, 8.156], [8.768, 3.454, 17.413], [2.535, 3.349, 7.456], [4.111, 5.93, 6.154], [8.624, 3.282, 10.602], [6.579, 3.515, 7.934], [1.056, 8.001, 11.752], [0.408, 1.46, 10.183], [6.358, 6.156, 12.319], [0.255, 9.441, 11.904], [8.35, 8.578, 10.079], [4.159, 5.885, 7.777], [8.142, 3.76, 7.656], [2.794, 3.078, 9.026], [1.945, 3.429, 14.36], [2.422, 4.889, 11.617], [0.345, 6.673, 12.522], [8.94, 2.442, 7.055], [2.239, 0.499, 6.34], [9.228, 8.556, 6.998], [8.087, 7.658, 6.228], [5.133, 6.892, 8.621], [8.111, 5.044, 6.63], [3.501, 2.99, 6.192], [4.367, 2.756, 9.225], [4.866, 2.257, 6.682], [10.106, 2.673, 10.924], [2.849, 6.98, 5.835], [5.032, 6.696, 10.185], [3.508, 9.333, 8.516], [3.264, 0.193, 7.622], [6.653, 6.576, 8.172], [2.259, 8.384, 8.052], [7.89, 7.087, 10.507], [3.512, 6.073, 12.013], [2.605, 3.913, 12.906], [4.226, 9.958, 11.494], [0.204, 7.961, 6.54], [2.623, 4.295, 10.123], [7.602, 2.005, 10.75], [7.038, 5.883, 15.257], [3.147, 10.343, 12.657], [4.449, 1.579, 14.122], [8.663, 4.085, 9.166], [6.682, 0.723, 10.327], [3.483, 9.739, 10.069], [0.902, 5.455, 11.614], [4.946, 6.874, 11.813], [1.796, 1.941, 9.534], [0.553, 4.071, 14.804], [9.102, 10.183, 6.745], [2.8, 1.732, 5.41], [9.939, 0.973, 8.974], [9.919, 8.074, 24.04], [3.879, 2.703, 19.336], [7.407, 8.77, 14.243], [6.419, 2.826, 24.043], [1.137, 5.431, 20.812], [1.172, 4.119, 24.415], [2.919, 1.351, 22.653], [4.703, 7.0, 14.151], [9.917, 9.325, 22.457], [2.919, 2.824, 24.041], [2.467, 3.95, 20.27], [10.042, 9.654, 20.396], [9.84, 8.687, 16.246], [8.455, 9.389, 17.676], [8.169, 1.68, 24.467], [2.919, 6.602, 22.655], [6.42, 6.601, 22.655], [8.168, 9.369, 24.415], [8.169, 5.488, 22.942], [4.712, 0.075, 20.774], [9.92, 6.603, 22.651], [1.168, 1.678, 24.465], [3.902, 3.451, 17.383], [4.502, 5.14, 20.764], [3.59, 10.36, 18.528], [2.931, 9.286, 20.2], [2.919, 8.075, 24.042], [4.669, 1.678, 24.466], [0.75, 8.04, 20.262], [6.678, 10.222, 18.589], [9.918, 1.352, 22.654], [5.325, 4.596, 16.95], [6.263, 5.995, 19.095], [4.67, 6.928, 24.467], [3.582, 9.043, 16.954], [6.418, 9.324, 22.458], [9.918, 4.076, 22.46], [4.52, 7.932, 20.354], [5.247, 1.147, 19.088], [6.194, 7.745, 15.46], [6.42, 8.073, 24.042], [9.822, 6.006, 18.256], [2.418, 7.725, 15.964], [4.665, 4.119, 24.415], [8.166, 4.121, 24.417], [8.25, 5.348, 20.787], [6.419, 1.352, 22.655], [9.811, 0.101, 18.643], [8.171, 6.928, 24.467], [4.669, 0.238, 22.942], [8.247, 0.31, 16.278], [1.327, 10.533, 20.813], [2.919, 4.075, 22.457], [10.007, 6.469, 20.125], [6.395, 4.496, 20.424], [1.168, 0.239, 22.94], [8.704, 8.201, 19.655], [4.669, 5.489, 22.942], [4.668, 9.369, 24.415], [8.168, 0.24, 22.942], [6.419, 4.074, 22.459], [4.831, 7.432, 17.196], [4.246, 6.556, 18.908], [1.167, 9.369, 24.413], [2.938, 4.976, 18.501], [6.655, 2.739, 19.614], [2.919, 9.323, 22.458], [9.919, 2.825, 24.043], [9.021, 9.753, 14.629], [1.168, 5.489, 22.942], [1.168, 6.928, 24.467], [0.974, 2.947, 19.632], [5.345, 4.546, 14.462], [8.266, 0.103, 20.898], [7.543, 5.429, 17.351], [2.783, 10.109, 15.176], [8.549, 0.98, 13.859], [9.315, 2.352, 19.339], [6.192, 0.964, 15.338], [8.168, 4.48, 11.599], [6.577, 8.826, 20.344], [5.205, 9.509, 15.818], [3.067, 3.73, 15.524], [1.002, 6.728, 13.97], [0.548, 6.65, 16.369], [2.735, 7.974, 18.602], [0.197, 9.586, 13.487], [9.103, 2.722, 15.229], [2.782, 8.128, 13.891], [1.799, 1.805, 14.146], [5.03, 1.784, 17.139], [7.464, 7.758, 17.086]]}, "run_times": ["melt and quench of 2 cells with the learned potential PET-MAD, 64 runs (164 atoms): 2,233 to 5,214 s each on 4 vCPUs (AMD EPYC, Intel Xeon).", "r²SCAN relaxation in VASP, 128 runs (164 atoms): 1,324 to 6,794 s each on 16 vCPUs (AMD EPYC, Intel Xeon).", "HSE06 single point in VASP, 4 runs (164 atoms): 1,535 to 2,508 s each on 16 vCPUs (AMD EPYC)."]}